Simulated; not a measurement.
{"series": "Core levels after a step on several surfaces: first HfCp(NMe₂)₃ binds at X–H and loses NMe₂ as HNMe₂; and in this step H₂O replaces the grafted group's NMe₂ with OH, releasing HNMe₂", "what_changes": "the surface", "about": "These values are gathered from the members' own records, and the series may have further members that aren't given here. A pair of members is compared in the methods that have both. The methods disagree on it if two put it in opposite orders, each by more than any stated margin, and it's otherwise too close to tell if one is within that margin. Signs are counted likewise. A percentage is null where the mean size is within the margin. Agreement between methods doesn't show that they're right.", "quantities": [{"quantity": "Hf 4f7/2 binding energy from the clean face's vacuum level, in eV", "methods_and_checks": ["Plane-wave PAW DFT in VASP 6.6.1, as the difference of total energies with and without a core hole, corrected on a surface for the hole's periodic images. Each functional takes the same structure, which r²SCAN+rVV10 in our DFT code relaxed, mostly from a learned potential's proposal. Each element's binding energies are tied to one measured line, so the functionals' agreement on their size shows little, and it's their changes between members that test them. The runs have a frozen core, and on our test molecules r²SCAN's 2p shifts of Al, Si, P and S were on average 6 to 7% larger than all-electron PySCF's, by up to 0.6 eV, and some metals' were off by as large a share or more. A small shift whose initial- and final-state parts nearly cancel can be off by a larger one. A member with unlike atoms of an element gives the sort that its note names. Unless the quantity names an element, that atom can be of another element from one member to the next, as the one that binds comes first. Outside metals each face has its own zero, its vacuum level, so a change of binding energy between faces includes that of their potentials, and spectra wouldn't show it as it stands. Members can differ in their site and coverage, and their own records have the known errors."], "members": [{"member": "amorphous HfO₂ with 6.7 OH per nm²", "note": "4f7/2 of Hf in C7H12HfNO, bonded to N, O and 5 C, and to 2 O of the surface; its sort is unchecked against measurements", "r²SCAN": 20.4, "HSE06": 20.36, "PBEsol": 20.08}, {"member": "amorphous Ta₂O₅ with 4.7 OH per nm²", "note": "4f7/2 of Hf in C7H12HfNO, bonded to N, O and 5 C, and to 2 O of the surface; its own record has a doubt; its sort is unchecked against measurements", "r²SCAN": 21.1, "HSE06": 21.07, "PBEsol": 20.77}, {"member": "hydroxylated hexagonal La₂O₃(0001), with 10.0 OH per nm²", "note": "4f7/2 of Hf in C7H12HfNO, bonded to O, N and 5 C, and to 3 O of the surface; its own record has a doubt; its sort is unchecked against measurements. Its energy was slow to settle, as La₂O₃'s is without a hole too.", "r²SCAN": 19.74, "HSE06": 19.71, "PBEsol": 19.42}, {"member": "hydroxylated monoclinic HfO₂(-111), with 2.3 terminal OH and 2.3 bridging OH per nm²", "note": "4f7/2 of Hf in C7H12HfNO, bonded to O, N and 5 C, and to 2 O of the surface; its sort is unchecked against measurements", "r²SCAN": 21.22, "HSE06": 21.16, "PBEsol": 20.91}, {"member": "hydroxylated monoclinic HfO₂(001), with 7.6 bridging OH per nm²", "note": "4f7/2 of Hf in C7H12HfNO, bonded to O, N and 5 C, and to 3 O of the surface; its sort is unchecked against measurements", "r²SCAN": 21.56, "HSE06": 21.53, "PBEsol": 21.19}, {"member": "hydroxylated monoclinic ZrO₂(-111), with 4.5 bridging OH per nm²", "note": "4f7/2 of Hf in C7H12HfNO, bonded to O, N and 5 C, and to 2 O of the surface; its sort is unchecked against measurements", "r²SCAN": 20.8, "HSE06": 20.74, "PBEsol": 20.52}, {"member": "hydroxylated monoclinic ZrO₂(001), with 7.5 bridging OH per nm²", "note": "4f7/2 of Hf in C7H12HfNO, bonded to O, N and 5 C, and to 3 O of the surface; its sort is unchecked against measurements", "r²SCAN": 21.47, "HSE06": 21.43, "PBEsol": 21.13}, {"member": "α-cristobalite SiO₂(101) with 4.9 single silanols per nm²", "note": "4f7/2 of Hf in C7H12HfNO, bonded to O, N and 5 C, and to O of the surface; its sort is unchecked against measurements", "r²SCAN": 21.77, "HSE06": 21.71, "PBEsol": 21.46}], "agreement": {"margin": 0.1, "all methods": {"on_each_member's_sign": {"agree": 8, "disagree": 0}, "on_each_pair's_order": {"agree": 26, "disagree": 0, "too_close_to_tell": 2}}, "HSE06 against r²SCAN": {"on_each_member's_sign": {"agree": 8, "disagree": 0}, "on_each_pair's_order": {"agree": 26, "disagree": 0, "too_close_to_tell": 2}, "mean_difference": -0.0437, "mean_absolute_difference_as_percent_of_the_mean_size": 0.2, "mean_absolute_difference_in_changes_between_members_as_percent_of_their_mean_size": 2.0}, "PBEsol against r²SCAN": {"on_each_member's_sign": {"agree": 8, "disagree": 0}, "on_each_pair's_order": {"agree": 27, "disagree": 0, "too_close_to_tell": 1}, "mean_difference": -0.322, "mean_absolute_difference_as_percent_of_the_mean_size": 1.5, "mean_absolute_difference_in_changes_between_members_as_percent_of_their_mean_size": 3.8}}}, {"quantity": "O 1s binding energy from the clean face's vacuum level, in eV", "methods_and_checks": ["Plane-wave PAW DFT in VASP 6.6.1, as the difference of total energies with and without a core hole, corrected on a surface for the hole's periodic images. Each functional takes the same structure, which r²SCAN+rVV10 in our DFT code relaxed, mostly from a learned potential's proposal. Each element's binding energies are tied to one measured line, so the functionals' agreement on their size shows little, and it's their changes between members that test them. The runs have a frozen core, and on our test molecules r²SCAN's 2p shifts of Al, Si, P and S were on average 6 to 7% larger than all-electron PySCF's, by up to 0.6 eV, and some metals' were off by as large a share or more. A small shift whose initial- and final-state parts nearly cancel can be off by a larger one. A member with unlike atoms of an element gives the sort that its note names. Unless the quantity names an element, that atom can be of another element from one member to the next, as the one that binds comes first. Outside metals each face has its own zero, its vacuum level, so a change of binding energy between faces includes that of their potentials, and spectra wouldn't show it as it stands. Members can differ in their site and coverage, and their own records have the known errors."], "members": [{"member": "amorphous HfO₂ with 6.7 OH per nm²", "note": "1s of O in C7H12HfNO, bonded to H and Hf, and to Hf of the surface; its sort is unchecked against measurements", "r²SCAN": 536.36, "HSE06": 536.36, "PBEsol": 536.36}, {"member": "amorphous Ta₂O₅ with 4.7 OH per nm²", "note": "1s of O in C7H12HfNO, bonded to H and Hf, and to Ta of the surface; its own record has a doubt; its sort is unchecked against measurements", "r²SCAN": 536.76, "HSE06": 536.8, "PBEsol": 536.77}, {"member": "hydroxylated hexagonal La₂O₃(0001), with 10.0 OH per nm²", "note": "1s of O in C7H12HfNO, bonded to H and Hf, and to La of the surface; its own record has a doubt; its sort is unchecked against measurements. Its energy was slow to settle, as La₂O₃'s is without a hole too.", "r²SCAN": 535.05, "HSE06": 534.99, "PBEsol": 535.05}, {"member": "hydroxylated monoclinic HfO₂(-111), with 2.3 terminal OH and 2.3 bridging OH per nm²", "note": "1s of O in C7H12HfNO, bonded to H and Hf, and to Hf of the surface; its sort is unchecked against measurements", "r²SCAN": 537.31, "HSE06": 537.31, "PBEsol": 537.3}, {"member": "hydroxylated monoclinic HfO₂(001), with 7.6 bridging OH per nm²", "note": "1s of O in C7H12HfNO, bonded to H and Hf, and to Hf of the surface; its sort is unchecked against measurements", "r²SCAN": 536.83, "HSE06": 536.83, "PBEsol": 536.82}, {"member": "hydroxylated monoclinic ZrO₂(-111), with 4.5 bridging OH per nm²", "note": "1s of O in C7H12HfNO, bonded to H and Hf, and to Zr of the surface; its sort is unchecked against measurements", "r²SCAN": 536.73, "HSE06": 536.72, "PBEsol": 536.76}, {"member": "hydroxylated monoclinic ZrO₂(001), with 7.5 bridging OH per nm²", "note": "1s of O in C7H12HfNO, bonded to H and Hf, and to Zr of the surface; its sort is unchecked against measurements", "r²SCAN": 536.81, "HSE06": 536.81, "PBEsol": 536.82}, {"member": "α-cristobalite SiO₂(101) with 4.9 single silanols per nm²", "note": "1s of O in C7H12HfNO, bonded to H and Hf; its sort is unchecked against measurements", "r²SCAN": 537.29, "HSE06": 537.25, "PBEsol": 537.33}], "agreement": {"margin": 0.1, "all methods": {"on_each_member's_sign": {"agree": 8, "disagree": 0}, "on_each_pair's_order": {"agree": 21, "disagree": 0, "too_close_to_tell": 7}}, "HSE06 against r²SCAN": {"on_each_member's_sign": {"agree": 8, "disagree": 0}, "on_each_pair's_order": {"agree": 21, "disagree": 0, "too_close_to_tell": 7}, "mean_difference": -0.00875, "mean_absolute_difference_as_percent_of_the_mean_size": 0.0, "mean_absolute_difference_in_changes_between_members_as_percent_of_their_mean_size": 4.5}, "PBEsol against r²SCAN": {"on_each_member's_sign": {"agree": 8, "disagree": 0}, "on_each_pair's_order": {"agree": 21, "disagree": 0, "too_close_to_tell": 7}, "mean_difference": 0.00875, "mean_absolute_difference_as_percent_of_the_mean_size": 0.0, "mean_absolute_difference_in_changes_between_members_as_percent_of_their_mean_size": 2.8}}}, {"quantity": "N 1s binding energy from the clean face's vacuum level, in eV", "methods_and_checks": ["Plane-wave PAW DFT in VASP 6.6.1, as the difference of total energies with and without a core hole, corrected on a surface for the hole's periodic images. Each functional takes the same structure, which r²SCAN+rVV10 in our DFT code relaxed, mostly from a learned potential's proposal. Each element's binding energies are tied to one measured line, so the functionals' agreement on their size shows little, and it's their changes between members that test them. The runs have a frozen core, and on our test molecules r²SCAN's 2p shifts of Al, Si, P and S were on average 6 to 7% larger than all-electron PySCF's, by up to 0.6 eV, and some metals' were off by as large a share or more. A small shift whose initial- and final-state parts nearly cancel can be off by a larger one. A member with unlike atoms of an element gives the sort that its note names. Unless the quantity names an element, that atom can be of another element from one member to the next, as the one that binds comes first. Outside metals each face has its own zero, its vacuum level, so a change of binding energy between faces includes that of their potentials, and spectra wouldn't show it as it stands. Members can differ in their site and coverage, and their own records have the known errors."], "members": [{"member": "amorphous HfO₂ with 6.7 OH per nm²", "note": "1s of N in C7H12HfNO, bonded to 2 C and Hf; its sort is unchecked against measurements", "r²SCAN": 401.99, "HSE06": 402.04, "PBEsol": 402.18}, {"member": "amorphous Ta₂O₅ with 4.7 OH per nm²", "note": "1s of N in C7H12HfNO, bonded to 2 C and Hf; its own record has a doubt; its sort is unchecked against measurements", "r²SCAN": 402.81, "HSE06": 402.87, "PBEsol": 402.97}, {"member": "hydroxylated hexagonal La₂O₃(0001), with 10.0 OH per nm²", "note": "1s of N in C7H12HfNO, bonded to 2 C and Hf, and to La of the surface; its own record has a doubt; its sort is unchecked against measurements. Its energy was slow to settle, as La₂O₃'s is without a hole too.", "r²SCAN": 401.25, "HSE06": 401.34, "PBEsol": 401.41}, {"member": "hydroxylated monoclinic HfO₂(-111), with 2.3 terminal OH and 2.3 bridging OH per nm²", "note": "1s of N in C7H12HfNO, bonded to 2 C and Hf, and to Hf of the surface; its sort is unchecked against measurements", "r²SCAN": 403.12, "HSE06": 403.2, "PBEsol": 403.27}, {"member": "hydroxylated monoclinic HfO₂(001), with 7.6 bridging OH per nm²", "note": "1s of N in C7H12HfNO, bonded to 2 C and Hf, and to Hf of the surface; its sort is unchecked against measurements", "r²SCAN": 402.84, "HSE06": 402.96, "PBEsol": 403.0}, {"member": "hydroxylated monoclinic ZrO₂(-111), with 4.5 bridging OH per nm²", "note": "1s of N in C7H12HfNO, bonded to 2 C and Hf, and to Zr of the surface; its sort is unchecked against measurements", "r²SCAN": 402.89, "HSE06": 402.98, "PBEsol": 403.07}, {"member": "hydroxylated monoclinic ZrO₂(001), with 7.5 bridging OH per nm²", "note": "1s of N in C7H12HfNO, bonded to 2 C and Hf; its sort is unchecked against measurements", "r²SCAN": 402.33, "HSE06": 402.39, "PBEsol": 402.51}, {"member": "α-cristobalite SiO₂(101) with 4.9 single silanols per nm²", "note": "1s of N in C7H12HfNO, bonded to 2 C and Hf; its sort is unchecked against measurements", "r²SCAN": 403.48, "HSE06": 403.51, "PBEsol": 403.65}], "agreement": {"margin": 0.1, "all methods": {"on_each_member's_sign": {"agree": 8, "disagree": 0}, "on_each_pair's_order": {"agree": 25, "disagree": 0, "too_close_to_tell": 3}}, "HSE06 against r²SCAN": {"on_each_member's_sign": {"agree": 8, "disagree": 0}, "on_each_pair's_order": {"agree": 25, "disagree": 0, "too_close_to_tell": 3}, "mean_difference": 0.0725, "mean_absolute_difference_as_percent_of_the_mean_size": 0.0, "mean_absolute_difference_in_changes_between_members_as_percent_of_their_mean_size": 4.1}, "PBEsol against r²SCAN": {"on_each_member's_sign": {"agree": 8, "disagree": 0}, "on_each_pair's_order": {"agree": 25, "disagree": 0, "too_close_to_tell": 3}, "mean_difference": 0.169, "mean_absolute_difference_as_percent_of_the_mean_size": 0.0, "mean_absolute_difference_in_changes_between_members_as_percent_of_their_mean_size": 2.0}}}, {"quantity": "C 1s binding energy from the clean face's vacuum level, in eV", "methods_and_checks": ["Plane-wave PAW DFT in VASP 6.6.1, as the difference of total energies with and without a core hole, corrected on a surface for the hole's periodic images. Each functional takes the same structure, which r²SCAN+rVV10 in our DFT code relaxed, mostly from a learned potential's proposal. Each element's binding energies are tied to one measured line, so the functionals' agreement on their size shows little, and it's their changes between members that test them. The runs have a frozen core, and on our test molecules r²SCAN's 2p shifts of Al, Si, P and S were on average 6 to 7% larger than all-electron PySCF's, by up to 0.6 eV, and some metals' were off by as large a share or more. A small shift whose initial- and final-state parts nearly cancel can be off by a larger one. A member with unlike atoms of an element gives the sort that its note names. Unless the quantity names an element, that atom can be of another element from one member to the next, as the one that binds comes first. Outside metals each face has its own zero, its vacuum level, so a change of binding energy between faces includes that of their potentials, and spectra wouldn't show it as it stands. Members can differ in their site and coverage, and their own records have the known errors."], "members": [{"member": "amorphous HfO₂ with 6.7 OH per nm²", "note": "1s of C in C7H12HfNO, bonded to H, 2 C and Hf; its sort is unchecked against measurements", "r²SCAN": 289.27, "HSE06": 289.4, "PBEsol": 289.3}, {"member": "amorphous Ta₂O₅ with 4.7 OH per nm²", "note": "1s of C in C7H12HfNO, bonded to H, 2 C and Hf; its own record has a doubt; its sort is unchecked against measurements", "r²SCAN": 289.45, "HSE06": 289.57, "PBEsol": 289.48}, {"member": "hydroxylated hexagonal La₂O₃(0001), with 10.0 OH per nm²", "note": "1s of C in C7H12HfNO, bonded to 3 H and N; its own record has a doubt; its sort is unchecked against measurements. Its energy was slow to settle, as La₂O₃'s is without a hole too.", "r²SCAN": 289.26, "HSE06": 289.29, "PBEsol": 289.19}, {"member": "hydroxylated monoclinic HfO₂(-111), with 2.3 terminal OH and 2.3 bridging OH per nm²", "note": "1s of C in C7H12HfNO, bonded to 3 H and N; its sort is unchecked against measurements", "r²SCAN": 290.16, "HSE06": 290.2, "PBEsol": 290.1}, {"member": "hydroxylated monoclinic HfO₂(001), with 7.6 bridging OH per nm²", "note": "1s of C in C7H12HfNO, bonded to 3 H and N; its sort is unchecked against measurements", "r²SCAN": 290.37, "HSE06": 290.44, "PBEsol": 290.32}, {"member": "hydroxylated monoclinic ZrO₂(-111), with 4.5 bridging OH per nm²", "note": "1s of C in C7H12HfNO, bonded to 3 H and N; its sort is unchecked against measurements", "r²SCAN": 290.21, "HSE06": 290.25, "PBEsol": 290.16}, {"member": "hydroxylated monoclinic ZrO₂(001), with 7.5 bridging OH per nm²", "note": "1s of C in C7H12HfNO, bonded to 3 H and N; its sort is unchecked against measurements", "r²SCAN": 290.27, "HSE06": 290.32, "PBEsol": 290.23}, {"member": "α-cristobalite SiO₂(101) with 4.9 single silanols per nm²", "note": "1s of C in C7H12HfNO, bonded to H, 2 C and Hf; its sort is unchecked against measurements", "r²SCAN": 290.28, "HSE06": 290.39, "PBEsol": 290.31}], "agreement": {"margin": 0.1, "all methods": {"on_each_member's_sign": {"agree": 8, "disagree": 0}, "on_each_pair's_order": {"agree": 21, "disagree": 0, "too_close_to_tell": 7}}, "HSE06 against r²SCAN": {"on_each_member's_sign": {"agree": 8, "disagree": 0}, "on_each_pair's_order": {"agree": 21, "disagree": 0, "too_close_to_tell": 7}, "mean_difference": 0.0738, "mean_absolute_difference_as_percent_of_the_mean_size": 0.0, "mean_absolute_difference_in_changes_between_members_as_percent_of_their_mean_size": 8.7}, "PBEsol against r²SCAN": {"on_each_member's_sign": {"agree": 8, "disagree": 0}, "on_each_pair's_order": {"agree": 21, "disagree": 0, "too_close_to_tell": 7}, "mean_difference": -0.0225, "mean_absolute_difference_as_percent_of_the_mean_size": 0.0, "mean_absolute_difference_in_changes_between_members_as_percent_of_their_mean_size": 9.1}}}, {"quantity": "shift from the substrate's own line, of a surface atom that the species has changed, in eV", "methods_and_checks": ["Plane-wave PAW DFT in VASP 6.6.1, as the difference of total energies with and without a core hole, corrected on a surface for the hole's periodic images. Each functional takes the same structure, which r²SCAN+rVV10 in our DFT code relaxed, mostly from a learned potential's proposal. Each element's binding energies are tied to one measured line, so the functionals' agreement on their size shows little, and it's their changes between members that test them. The runs have a frozen core, and on our test molecules r²SCAN's 2p shifts of Al, Si, P and S were on average 6 to 7% larger than all-electron PySCF's, by up to 0.6 eV, and some metals' were off by as large a share or more. A small shift whose initial- and final-state parts nearly cancel can be off by a larger one. A member with unlike atoms of an element gives the sort that its note names. Unless the quantity names an element, that atom can be of another element from one member to the next, as the one that binds comes first. Outside metals each face has its own zero, its vacuum level, so a change of binding energy between faces includes that of their potentials, and spectra wouldn't show it as it stands. Members can differ in their site and coverage, and their own records have the known errors."], "members": [{"member": "amorphous HfO₂ with 6.7 OH per nm²", "note": "1s of surface O bonded to Hf, and to Hf of the species; its sort is unchecked against measurements", "r²SCAN": -0.22, "HSE06": -0.25, "PBEsol": -0.23}, {"member": "amorphous Ta₂O₅ with 4.7 OH per nm²", "note": "1s of surface O bonded to 2 Ta, and to Hf of the species; its own record has a doubt; its sort is unchecked against measurements", "r²SCAN": 0.13, "HSE06": 0.13, "PBEsol": 0.12}, {"member": "hydroxylated hexagonal La₂O₃(0001), with 10.0 OH per nm²", "note": "1s of surface O bonded to 3 La, and to Hf of the species; its own record has a doubt; its sort is unchecked against measurements. Its energy was slow to settle, as La₂O₃'s is without a hole too.", "r²SCAN": 0.54, "HSE06": 0.58, "PBEsol": 0.48}, {"member": "hydroxylated monoclinic HfO₂(-111), with 2.3 terminal OH and 2.3 bridging OH per nm²", "note": "4f7/2 of surface Hf bonded to 6 O, and to O of the species; its sort is unchecked against measurements", "r²SCAN": 0.17, "HSE06": 0.18, "PBEsol": 0.16}, {"member": "hydroxylated monoclinic HfO₂(001), with 7.6 bridging OH per nm²", "note": "1s of surface O bonded to 2 Hf, and to Hf of the species; its sort is unchecked against measurements", "r²SCAN": -0.28, "HSE06": -0.3, "PBEsol": -0.27}, {"member": "hydroxylated monoclinic ZrO₂(-111), with 4.5 bridging OH per nm²", "note": "3d5/2 of surface Zr bonded to 6 O, and to O of the species; its sort is unchecked against measurements", "r²SCAN": 0.01, "HSE06": 0.01, "PBEsol": 0.02}, {"member": "hydroxylated monoclinic ZrO₂(001), with 7.5 bridging OH per nm²", "note": "1s of surface O bonded to 2 Zr, and to Hf of the species; the mean of 1 at -0.40 and 1 at -0.03 in r²SCAN; its sort is unchecked against measurements", "r²SCAN": -0.21, "HSE06": -0.22, "PBEsol": -0.19}, {"member": "α-cristobalite SiO₂(101) with 4.9 single silanols per nm²", "note": "1s of surface O bonded to Si, and to Hf of the species; its sort is unchecked against measurements", "r²SCAN": -1.37, "HSE06": -1.36, "PBEsol": -1.3}], "agreement": {"margin": 0.1, "all methods": {"on_each_member's_sign": {"agree": 7, "disagree": 0, "too_close_to_tell": 1}, "on_each_pair's_order": {"agree": 23, "disagree": 0, "too_close_to_tell": 5}}, "HSE06 against r²SCAN": {"on_each_member's_sign": {"agree": 7, "disagree": 0, "too_close_to_tell": 1}, "on_each_pair's_order": {"agree": 24, "disagree": 0, "too_close_to_tell": 4}, "mean_difference": 0.0, "mean_absolute_difference_as_percent_of_the_mean_size": 4.1, "mean_absolute_difference_in_changes_between_members_as_percent_of_their_mean_size": 4.1}, "PBEsol against r²SCAN": {"on_each_member's_sign": {"agree": 7, "disagree": 0, "too_close_to_tell": 1}, "on_each_pair's_order": {"agree": 23, "disagree": 0, "too_close_to_tell": 5}, "mean_difference": 0.0025, "mean_absolute_difference_as_percent_of_the_mean_size": 6.8, "mean_absolute_difference_in_changes_between_members_as_percent_of_their_mean_size": 6.7}}}]}